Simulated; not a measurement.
{"formula": "ScTiCuGa", "space_group": "F-43m", "property": "orbital make-up of the electronic states", "method": {"name": "r²SCAN, with Löwdin's projections of the states", "program": "our DFT code", "known_error": "In our tests on 61 crystals, our DFT code and VASP agreed within 0.05 eV on a centre and 1 point on a share nine times in ten, but another choice of orbitals often changes a share by 10 to 60% of itself, and typically moves a centre by 0.1 eV, or by 0.3 for an early metal's d and 0.7 for a metal's p."}, "notes": ["Our DFT code projects the states on free atoms' orbitals, made orthogonal by Löwdin's method, and our own script averages over energy, so counts and shares are approximate.", "A shell's centre is the mean energy of the middle 80% of its filled states, over all its element's atoms, and its marks are the means around their 10% and 90% points. Its count includes its share of the bonds, so a formally empty shell has one too.", "Energies are from the Fermi level, and states are counted down to −12 eV, or −17 for Sc 3d, Ti 3d, Ga 4s and Ga 4p. A shell may have gaps between its marks, so its centre is a mean and needn't be a level. Weight in a distant band can pull a mark far out, and the centre too.", "Densities of states are of both spins, and are converged to about 5%, except beside narrow peaks and in dips. Those at the Fermi level are averaged over about 0.1 eV, so beside a steep edge they take in its tail.", "The rest of the states lies in shells that aren't named, such as most elements' outer s, or in no orbital, as between the atoms. Most metals' empty p shells aren't projected on, so their neighbours' counts and shares take in part of that weight.", "The d shell of Sc is wide enough to take in part of the neighbours' states, so its weight in the filled states and at the Fermi level can be too high.", "The remaining notes are on the crystal's structure and ground state.", "r²SCAN can give a metal moments that are too large, or that the real one lacks, and can choose the wrong order."], "caution": "The crystal's structure or ground state is in some doubt; see the notes after the results.", "values": {"filled_shells": {"Sc 3d": {"electrons_per_atom": 2.0, "centre_eV": -1.85, "lower_mark_eV": -4.9, "upper_mark_eV": -0.3}, "Ti 3d": {"electrons_per_atom": 2.9, "centre_eV": -1.38, "lower_mark_eV": -3.9, "upper_mark_eV": -0.2}, "Cu 3d": {"electrons_per_atom": 9.7, "centre_eV": -3.1, "lower_mark_eV": -3.5, "upper_mark_eV": -2.2}, "Ga 4s": {"electrons_per_atom": 1.3, "centre_eV": -6.65, "lower_mark_eV": -7.9, "upper_mark_eV": -3.3}, "Ga 4p": {"electrons_per_atom": 2.9, "centre_eV": -2.31, "lower_mark_eV": -4.6, "upper_mark_eV": -0.5}}, "states_at_the_fermi_level_per_eV_per_atom": 0.3, "mean_states_per_eV_per_atom_in_ranges_from_the_fermi_level": {"−1.5 to 0 eV": 0.78, "−0.3 to 0 eV": 0.78, "0 to 0.3 eV": 0.38, "0 to 1.5 eV": 0.77}, "shares_at_the_fermi_level_percent": {"Ti 3d": 42, "Sc 3d": 28, "Ga 4p": 14, "Cu 3d": 6, "the rest": 9}, "states_at_the_fermi_level_per_eV_per_atom_of_its_element": {"Sc 3d": 0.33, "Ti 3d": 0.51, "Cu 3d": 0.073, "Ga 4s": 0.003, "Ga 4p": 0.17}}, "structure": {"cell": {"a": 6.417}, "sites": [["Sc", "4a", 0, 0, 0], ["Ti", "4b", 0.5, 0.5, 0.5], ["Cu", "4c", 0.25, 0.25, 0.25], ["Ga", "4d", 0.75, 0.75, 0.75]], "relaxed_in": "r²SCAN", "starting_structure": "a calculated one from the Open Quantum Materials Database"}, "ground_state": {"method": "r²SCAN", "program": "our DFT code", "energy_above_hull_meV_per_atom": 80, "magnetic_order": "antiferromagnetic"}, "notes_on_the_results": {"notes": ["Within 1.5 eV of the Fermi level the density of states, per eV and atom and averaged over about 0.1 eV, is highest (1.40) at +1.40 eV. Within 1.5 eV of the Fermi level it is lowest (0.27) at +0.05 eV.", "The remaining notes are on the crystal's structure and ground state.", "In its magnetic order, a distortion strains the crystal by up to 1.4%, which is averaged out in the structure that is given."]}, "run_times": {"this_property": ["Our DFT code, r²SCAN single point with density of states (8 atoms, 384 k-points, 2,475-point k-mesh for the density of states, spin-polarised): 37 s on 16 vCPUs (AMD EPYC)."]}}